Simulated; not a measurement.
{"formula": "Cs3Ca2H7", "space_group": "I4/mmm", "property": "Bader charges", "method": {"name": "r²SCAN, with Bader's analysis of the density", "program": "our DFT code", "known_error": "In our tests on over 100 crystals, our DFT code's and VASP's mean charges of an element differed by 0.01 e in the median, and by about 0.3 e at most, in perchlorates, where our DFT code's match a calculation with all the electrons."}, "notes": ["A Bader charge is not an oxidation state: in a salt it's usually smaller, and in an alloy it also counts how the atoms share the space.", "Our own script averages the atoms' charges, and gives any maximum of the density on a bond between two like atoms of a non-metal or metalloid to those atoms.", "The remaining notes are on the crystal's structure and ground state.", "The gap in r²SCAN is typically 20 to 30% too narrow, by our tests."], "structure": {"cell": {"a": 4.596, "c": 24.734}, "sites": [["Cs", "2a", 0, 0, 0], ["Cs", "4e", 0, 0, 0.186], ["Ca", "4e", 0, 0, 0.4066], ["H", "2b", 0, 0, 0.5], ["H", "4e", 0, 0, 0.314], ["H", "8g", 0, 0.5, 0.0937]], "relaxed_in": "r²SCAN", "starting_structure": "a calculated one, made by putting other elements into a structure from the Materials Project or the Crystallography Open Database and relaxing it with the learned potential PET-OMat"}, "values": {"mean_charges_e": {"Cs": 0.76, "Ca": 1.51, "H": -0.76}, "mean_basin_volumes_Å3": {"Cs": 39.0, "Ca": 14.6, "H": 16.2}}, "ground_state": {"method": "r²SCAN", "program": "our DFT code", "energy_above_hull_meV_per_atom": 2, "magnetic_order": "none"}, "run_times": {"this_property": ["Our DFT code, r²SCAN single point with Bader charges (12 atoms, 144 k-points): 14 s on 4 vCPUs (Intel Xeon)."]}}